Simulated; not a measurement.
{"formula": "Cr8P5", "space_group": "Amm2", "property": "altermagnetism and spin splitting", "method": {"name": "r²SCAN", "program": "dft", "known_error": "Its classing of a given order agreed with a second analysis for all 137 antiferromagnets in our tests, so it is as sure as the calculated order and structure."}, "notes": ["The remaining notes are on the crystal's structure and ground state.", "r²SCAN puts the magnetic metals Cr, Fe and Co too low in energy beside many of their compounds, so one that has been made can seem unstable, most of all where that element is among its competing phases.", "r²SCAN can give a metal moments that are too large, or that the real one lacks, and can choose the wrong order.", "r²SCAN's large moments on Cr made several metals' volumes over 5% too large in our tests."], "values": {"is_altermagnet": false, "largest_spin_moment_within_a_sphere_μB": 3.11}, "structure": {"cell": {"a": 3.422, "b": 16.615, "c": 6.235}, "sites": [["Cr", "2a", 0, 0, 0], ["Cr", "2b", 0.5, 0, 0.3718], ["Cr", "4d", 0, 0.1071, 0.6518], ["Cr", "4d", 0, 0.2343, 0.3594], ["Cr", "4e", 0.5, 0.1365, 1.0043], ["P", "2b", 0.5, 0, 0.7487], ["P", "4d", 0, 0.0963, 0.2712], ["P", "4e", 0.5, 0.2109, 0.6351]], "relaxed_in": "r²SCAN", "starting_structure": "a guess, made by putting other elements into another crystal's structure, and relaxing or resizing it with learned potentials"}, "ground_state": {"method": "r²SCAN", "program": "dft", "energy_above_hull_meV_per_atom": 20, "magnetic_order": "antiferromagnetic"}, "notes_on_the_results": {"notes": ["In the calculated order, spins are opposed in all of the Cr3–Cr4 pairs at 2.79 Å and in none of the Cr1–Cr3 pairs at 2.81 Å. An element's sites are numbered as they come in the structure. The real crystal's pattern can be another.", "It isn't an altermagnet, since a translation takes one spin's atoms to the other's, which makes the two spins' bands the same at every k-point. None of the orders that were searched is one."]}}